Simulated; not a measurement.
{"series": "Ions by the loss of SMe from Zn(SMe)X, in the gas", "what_changes": "the ligand X", "about": "These values are gathered from the members' own records, and the series may have further members that aren't given here. A pair of members is compared in the methods that have both. The methods disagree on it if two put it in opposite orders, each by more than any stated margin, and it's otherwise too close to tell if one is within that margin. Signs are counted likewise. A percentage is null where the mean size is within the margin. Agreement between methods doesn't show that they're right.", "quantities": [{"quantity": "the threshold at 0 K of dissociative attachment, with the electron on what is lost, in eV", "methods_and_checks": ["A threshold is the least energy that an electron has to bring for the parts at rest, with no barrier or resonance calculated, and a negative one means that the step gives out energy. Single points in PySCF, in a triple-zeta basis with diffuse functions (quadruple zeta for CCSD(T)), on ωB97X-D3(BJ) structures, with a shared spin–orbit shift and, unless the value is vertical, zero-point energy. A member may never have been made. Each ion has the lowest form that any start reached. Other isomers weren't searched for, and may lie lower. Thresholds of attachment aren't checked against measurements."], "members": [{"member": "e⁻ + ZnH(SMe) → ZnH + SMe⁻ (X = H)", "ωB97M-V": 1.56, "PBE0-D3(BJ)": 1.57, "r²SCAN-D4": 1.56, "B2GP-PLYP-D3(BJ)": 1.6, "CCSD(T)": 1.66}, {"member": "e⁻ + ZnMe(SMe) → ZnMe + SMe⁻ (X = Me)", "ωB97M-V": 1.59, "PBE0-D3(BJ)": 1.61, "r²SCAN-D4": 1.6, "B2GP-PLYP-D3(BJ)": 1.63, "CCSD(T)": 1.68}, {"member": "e⁻ + ZnEt(SMe) → ZnEt + SMe⁻ (X = Et)", "ωB97M-V": 1.53, "PBE0-D3(BJ)": 1.55, "r²SCAN-D4": 1.53, "B2GP-PLYP-D3(BJ)": 1.56, "CCSD(T)": 1.62}, {"member": "e⁻ + Zn(SMe)2 → Zn(SMe) + SMe⁻ (X = SMe, methanethiolato)", "ωB97M-V": 1.49, "PBE0-D3(BJ)": 1.51, "r²SCAN-D4": 1.5, "B2GP-PLYP-D3(BJ)": 1.52, "CCSD(T)": 1.58}], "agreement": {"margin": 0.05, "all methods": {"on_each_member's_sign": {"agree": 4, "disagree": 0}, "on_each_pair's_order": {"agree": 3, "disagree": 0, "too_close_to_tell": 3}}, "PBE0-D3(BJ) against ωB97M-V": {"on_each_member's_sign": {"agree": 4, "disagree": 0}, "on_each_pair's_order": {"agree": 3, "disagree": 0, "too_close_to_tell": 3}, "mean_difference": 0.0175, "mean_absolute_difference_as_percent_of_the_mean_size": 1.1, "mean_absolute_difference_in_changes_between_members_as_percent_of_their_mean_size": 9.1}, "r²SCAN-D4 against ωB97M-V": {"on_each_member's_sign": {"agree": 4, "disagree": 0}, "on_each_pair's_order": {"agree": 3, "disagree": 0, "too_close_to_tell": 3}, "mean_difference": 0.005, "mean_absolute_difference_as_percent_of_the_mean_size": 0.3, "mean_absolute_difference_in_changes_between_members_as_percent_of_their_mean_size": 12.1}, "B2GP-PLYP-D3(BJ) against ωB97M-V": {"on_each_member's_sign": {"agree": 4, "disagree": 0}, "on_each_pair's_order": {"agree": 3, "disagree": 0, "too_close_to_tell": 3}, "mean_difference": 0.035, "mean_absolute_difference_as_percent_of_the_mean_size": 2.3, "mean_absolute_difference_in_changes_between_members_as_percent_of_their_mean_size": 12.1}, "CCSD(T) against ωB97M-V": {"on_each_member's_sign": {"agree": 4, "disagree": 0}, "on_each_pair's_order": {"agree": 3, "disagree": 0, "too_close_to_tell": 3}, "mean_difference": 0.0925, "mean_absolute_difference_as_percent_of_the_mean_size": 6.0, "mean_absolute_difference_in_changes_between_members_as_percent_of_their_mean_size": 9.1}}}, {"quantity": "the threshold at 0 K of dissociative ionisation, in eV", "methods_and_checks": ["A threshold is the least energy that an electron has to bring for the parts at rest, with no barrier or resonance calculated, and a negative one means that the step gives out energy. Single points in PySCF, in a triple-zeta basis with diffuse functions (quadruple zeta for CCSD(T)), on ωB97X-D3(BJ) structures, with a shared spin–orbit shift and, unless the value is vertical, zero-point energy. A member may never have been made. Each ion has the lowest form that any start reached. Other isomers weren't searched for, and may lie lower. The check that follows covers only the members that are marked as within it. On 16 measured thresholds of dissociative ionisation (of halomethanes, three hydrides and three carbonyls), ωB97M-V is off by a mean of 0.25 eV (2.1%), which passes the limit of 3% that was set beforehand, as do its trends."], "members": [{"member": "e⁻ + ZnH(SMe) → ZnH⁺ + SMe + 2 e⁻ (X = H)", "ωB97M-V": 11.17, "PBE0-D3(BJ)": 11.19, "r²SCAN-D4": 11.37, "B2GP-PLYP-D3(BJ)": 11.19, "CCSD(T)": 11.27}, {"member": "e⁻ + ZnMe(SMe) → ZnMe⁺ + SMe + 2 e⁻ (X = Me)", "ωB97M-V": 10.64, "PBE0-D3(BJ)": 10.61, "r²SCAN-D4": 10.74, "B2GP-PLYP-D3(BJ)": 10.58, "CCSD(T)": 10.72}, {"member": "e⁻ + ZnEt(SMe) → ZnEt⁺ + SMe + 2 e⁻ (X = Et)", "ωB97M-V": 10.3, "PBE0-D3(BJ)": 10.23, "r²SCAN-D4": 10.32, "B2GP-PLYP-D3(BJ)": 10.21, "CCSD(T)": 10.39}, {"member": "e⁻ + Zn(SMe)2 → Zn(SMe)⁺ + SMe + 2 e⁻ (X = SMe, methanethiolato)", "ωB97M-V": 11.05, "PBE0-D3(BJ)": 10.99, "r²SCAN-D4": 11.11, "B2GP-PLYP-D3(BJ)": 11.0, "CCSD(T)": 11.14}], "agreement": {"margin": 0.05, "all methods": {"on_each_member's_sign": {"agree": 4, "disagree": 0}, "on_each_pair's_order": {"agree": 6, "disagree": 0}}, "PBE0-D3(BJ) against ωB97M-V": {"on_each_member's_sign": {"agree": 4, "disagree": 0}, "on_each_pair's_order": {"agree": 6, "disagree": 0}, "mean_difference": -0.035, "mean_absolute_difference_as_percent_of_the_mean_size": 0.4, "mean_absolute_difference_in_changes_between_members_as_percent_of_their_mean_size": 9.9}, "r²SCAN-D4 against ωB97M-V": {"on_each_member's_sign": {"agree": 4, "disagree": 0}, "on_each_pair's_order": {"agree": 6, "disagree": 0}, "mean_difference": 0.095, "mean_absolute_difference_as_percent_of_the_mean_size": 0.9, "mean_absolute_difference_in_changes_between_members_as_percent_of_their_mean_size": 19.2}, "B2GP-PLYP-D3(BJ) against ωB97M-V": {"on_each_member's_sign": {"agree": 4, "disagree": 0}, "on_each_pair's_order": {"agree": 6, "disagree": 0}, "mean_difference": -0.045, "mean_absolute_difference_as_percent_of_the_mean_size": 0.5, "mean_absolute_difference_in_changes_between_members_as_percent_of_their_mean_size": 11.3}, "CCSD(T) against ωB97M-V": {"on_each_member's_sign": {"agree": 4, "disagree": 0}, "on_each_pair's_order": {"agree": 6, "disagree": 0}, "mean_difference": 0.09, "mean_absolute_difference_as_percent_of_the_mean_size": 0.8, "mean_absolute_difference_in_changes_between_members_as_percent_of_their_mean_size": 2.0}}}, {"quantity": "the threshold at 0 K of dissociative attachment, with the electron on what remains, in eV", "methods_and_checks": ["A threshold is the least energy that an electron has to bring for the parts at rest, with no barrier or resonance calculated, and a negative one means that the step gives out energy. Single points in PySCF, in a triple-zeta basis with diffuse functions (quadruple zeta for CCSD(T)), on ωB97X-D3(BJ) structures, with a shared spin–orbit shift and, unless the value is vertical, zero-point energy. A member may never have been made. Each ion has the lowest form that any start reached. Other isomers weren't searched for, and may lie lower. Thresholds of attachment aren't checked against measurements."], "members": [{"member": "e⁻ + ZnH(SMe) → ZnH⁻ + SMe (X = H)", "ωB97M-V": 2.53, "PBE0-D3(BJ)": 2.5, "r²SCAN-D4": 2.52, "B2GP-PLYP-D3(BJ)": 2.6, "CCSD(T)": 2.61}, {"member": "e⁻ + ZnMe(SMe) → ZnMe⁻ + SMe (X = Me)", "ωB97M-V": 2.58, "PBE0-D3(BJ)": 2.55, "r²SCAN-D4": 2.57, "B2GP-PLYP-D3(BJ)": 2.58, "CCSD(T)": 2.63}, {"member": "e⁻ + ZnEt(SMe) → ZnEt⁻ + SMe (X = Et)", "ωB97M-V": 2.55, "PBE0-D3(BJ)": 2.54, "r²SCAN-D4": 2.55, "B2GP-PLYP-D3(BJ)": 2.56, "CCSD(T)": 2.6}, {"member": "e⁻ + Zn(SMe)2 → Zn(SMe)⁻ + SMe (X = SMe, methanethiolato)", "ωB97M-V": 1.61, "PBE0-D3(BJ)": 1.62, "r²SCAN-D4": 1.65, "B2GP-PLYP-D3(BJ)": 1.62, "CCSD(T)": 1.67}], "agreement": {"margin": 0.05, "all methods": {"on_each_member's_sign": {"agree": 4, "disagree": 0}, "on_each_pair's_order": {"agree": 3, "disagree": 0, "too_close_to_tell": 3}}, "PBE0-D3(BJ) against ωB97M-V": {"on_each_member's_sign": {"agree": 4, "disagree": 0}, "on_each_pair's_order": {"agree": 3, "disagree": 0, "too_close_to_tell": 3}, "mean_difference": -0.015, "mean_absolute_difference_as_percent_of_the_mean_size": 0.9, "mean_absolute_difference_in_changes_between_members_as_percent_of_their_mean_size": 4.8}, "r²SCAN-D4 against ωB97M-V": {"on_each_member's_sign": {"agree": 4, "disagree": 0}, "on_each_pair's_order": {"agree": 3, "disagree": 0, "too_close_to_tell": 3}, "mean_difference": 0.005, "mean_absolute_difference_as_percent_of_the_mean_size": 0.6, "mean_absolute_difference_in_changes_between_members_as_percent_of_their_mean_size": 5.5}, "B2GP-PLYP-D3(BJ) against ωB97M-V": {"on_each_member's_sign": {"agree": 4, "disagree": 0}, "on_each_pair's_order": {"agree": 3, "disagree": 0, "too_close_to_tell": 3}, "mean_difference": 0.0225, "mean_absolute_difference_as_percent_of_the_mean_size": 1.0, "mean_absolute_difference_in_changes_between_members_as_percent_of_their_mean_size": 7.2}, "CCSD(T) against ωB97M-V": {"on_each_member's_sign": {"agree": 4, "disagree": 0}, "on_each_pair's_order": {"agree": 3, "disagree": 0, "too_close_to_tell": 3}, "mean_difference": 0.06, "mean_absolute_difference_as_percent_of_the_mean_size": 2.6, "mean_absolute_difference_in_changes_between_members_as_percent_of_their_mean_size": 3.4}}}]}